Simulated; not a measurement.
{"formula": "AgCuPdF6", "space_group": "P4_2nm", "property": "band gap", "method": {"name": "HSE06, without phonons or spin–orbit coupling", "program": "dft", "known_error": "In our tests on 44 magnetic insulators of 3d metals, HSE06 missed the measured gap, mostly an edge of absorption, by 0.7 eV on average, and was usually too wide."}, "notes": ["The least direct gap is taken within one spin.", "HSE06's band edges were sought on its k-mesh, at points where the ground state's bands lie at or near their edges, and where its own levels pointed to a narrower gap. So a place that symmetry doesn't fix is usually taken from those bands, and is only rough.", "Coordinates of k are in the reciprocal axes of the conventional cell.", "The remaining notes are on the crystal's structure and ground state.", "r²SCAN can choose the wrong magnetic order, or give one to a crystal that really has none."], "values": {"band_gap_eV": 0.15, "gap_type": "indirect", "valence_top_at": "near k = (0.4, 0, 0)", "conduction_bottom_at": "Γ", "least_direct_gap_eV": 0.47, "least_direct_gap_at": "Γ"}, "structure": {"cell": {"a": 4.909, "c": 9.863}, "sites": [["Ag", "2a", 0, 0, 0], ["Cu", "2a", 0, 0, 0.3336], ["Pd", "2a", 0, 0, 0.6708], ["F", "4c", 0.1806, 0.1806, 0.4893], ["F", "4c", 0.1995, 0.1995, 0.1921], ["F", "4c", 0.2238, 0.2238, 0.8221]], "relaxed_in": "r²SCAN", "starting_structure": "a calculated one from the Alexandria database"}, "ground_state": {"method": "r²SCAN", "program": "dft", "energy_above_hull_meV_per_atom": 48, "band_gap_eV": 0.06, "magnetic_order": "ferrimagnetic"}, "notes_on_the_results": {"notes": ["Both edges belong to the spin of the negative moments."]}, "run_times": {"this_property": ["HSE06 single point with band energies, 2 runs (18 atoms, 75 k-points, spin-polarised): 2.2 min (bands at 8 k-points) and 5.4 min (bands at 5 k-points) on 16 vCPUs.", "PBEsol+U single point, 2 runs (18 atoms, 18 k-points, spin-polarised): 12 s each on 4 vCPUs (AMD EPYC).", "PBEsol+U search for the lowest filling of the orbitals (18 atoms, 18 k-points, spin-polarised, light settings): 51 s on 4 vCPUs (AMD EPYC).", "HSE06 single point with band energies (18 atoms, 75 k-points, bands at 8 k-points, spin-polarised): 13 min on 16 vCPUs (AMD EPYC).", "Together these used 5.7 vCPU-hours."]}}